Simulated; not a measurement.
{"formula": "SrPu(PO4)2", "space_group": "C2/m", "property": "magnetic ground state among collinear orders", "method": {"name": "r²SCAN", "program": "dft", "known_error": "On compounds of Ce, Yb and the actinides in our tests, it told rightly whether a magnet has a net moment or is an antiferromagnet in 29 of 41, and gave moments to 30 of 43 that have no magnetic order."}, "notes": ["The moments are spins alone, and a site's is that within a sphere whose radius is about 0.4 of its atom's shortest bond.", "The values with spin–orbit coupling rest on a further run, with no atom moved and the spins started along c. All the others leave it out. A small change in an actinide's spin doesn't show that the coupling matters little.", "A partly filled 5f shell has several states in r²SCAN, and a calculation can end in one that is up to 0.1 eV per atom above the lowest, with another gap and another ranking of the magnetic orders.", "The moments on plutonium are the spins alone, without the orbital moment, which opposes the spin and is usually as large or larger. The real moments on plutonium, and their order, may be quite different, or they may vanish.", "r²SCAN puts the filled 5f levels of plutonium too high and the empty ones too low, so the real gap may be much wider than r²SCAN's, as it was by 1.5 to 2 eV in our tests of three dioxides."], "caution": "Some of these results are doubtful; see the notes after them.", "values": {"magnetic_order": "ferromagnetic", "kind_of_order_is_decided_in_this_method": false, "net_moment_μB_per_formula_unit": 4.0, "magnetisation_T": 0.27, "site_moments_μB": {"Pu": 3.55}, "with_spin_orbit": {"sizes_of_spin_moments_μB": {"Pu": 3.39}, "net_spin_moment_μB_per_formula_unit": 3.85}, "without_it_on_the_same_k_points": {"sizes_of_spin_moments_μB": {"Pu": 3.55}, "net_spin_moment_μB_per_formula_unit": 4.0}, "list_of_orders": [{"order": "parallel spins", "energy_meV_per_magnetic_atom": 0}, {"order": "spins opposed in none of the Pu–Pu pairs at 4.81 Å and all at 7.98 Å", "energy_meV_per_magnetic_atom": 0.0}, {"order": "spins opposed in half of the Pu–Pu pairs at 4.81 Å and none at 7.98 Å", "energy_meV_per_magnetic_atom": 0.6}, {"order": "spins opposed in half of the Pu–Pu pairs at 4.81 Å and all at 7.98 Å", "energy_meV_per_magnetic_atom": 0.7}, {"order": "spins opposed in all of the Pu–Pu pairs at 4.81 Å and none at 7.98 Å", "energy_meV_per_magnetic_atom": 1.7}]}, "structure": {"cell": {"a": 8.007, "b": 5.335, "c": 7.983, "beta": 91.79}, "sites": [["Sr", "2a", 0, 0, 0], ["Pu", "2c", 0, 0, 0.5], ["P", "4i", 0.3825, 0, 0.7389], ["O", "4i", 0.2673, 0, 0.5789], ["O", "4i", 0.2995, 0, 0.9051], ["O", "8j", 0.0076, 0.2612, 0.2758]], "relaxed_in": "r²SCAN", "starting_structure": "a calculated one from the Open Quantum Materials Database"}, "ground_state": {"method": "r²SCAN", "program": "dft", "energy_above_hull_meV_per_atom": 10}, "notes_on_the_results": {"notes": ["By their coarse meshes of k-points, the list's energies can be several meV off.", "The magnetic order is undecided, since the lowest states are too close to rank with confidence. One of them has opposed spins and no net moment, and the values are for another.", "This is the lowest state found from seven collinear starts. The list's distances and energies, per Pu, are from rougher runs with fewer k-points, on the structure relaxed from parallel spins. With the full k-points, and relaxed only where that promised a gain, the best other state lies within 0.1 meV per Pu of it. In the rougher runs, an opposed order at +1.7 meV per Pu has a gap in r²SCAN that is 0.08 eV wider than parallel spins'. The list leaves out further states, from +1.1 up."]}}